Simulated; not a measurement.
{"formula": "C24H20BNa", "space_group": "I-42m", "property": "infrared spectrum", "method": {"name": "r²SCAN+rVV10, from the harmonic vibrations at Γ and the Born charges, with the response to a field in r²SCAN", "program": "dft", "known_error": "In our tests of r²SCAN on 200 measured infrared and Raman lines of 41 crystals, half of the frequencies were within 1.6% and nine in ten within 7%, soft ones worst, but no intensity was compared with a measurement."}, "notes": ["By symmetry, the optical modes are 18A1 + 15B1, seen in Raman spectra alone; 19B2 + 34E, seen in both Raman and infrared spectra; and 15A2, seen in neither.", "Only a few kinds of bond are examined in naming a mode's motion, so it may also stretch others.", "The lines are at their harmonic, transverse frequencies, and a negative one is imaginary. Stability away from Γ wasn't calculated. Intensities are areas, averaged over directions and for a mole of the formula as it's written. A relative one has the largest as 100, and is null where symmetry forbids the line. Brackets give the direction of the field that is absorbed. Only the main shares of the kinetic energy are given.", "Harmonic stretches of bonds to H lie several per cent above the real ones.", "The remaining notes are on the crystal's structure and ground state.", "The gap in r²SCAN+rVV10 is typically 20 to 30% too narrow, by our tests."], "caution": "Some of these results are doubtful; see the notes after them.", "values": {"infrared_active_lines": 53, "strongest_line_cm-1": 731, "its_intensity_km_per_mol": 298, "total_intensity_km_per_mol": 1872, "highest_polar_longitudinal_frequency_cm-1": 3196, "lines": [{"frequency_cm-1": -30, "symmetry": "A2", "relative_intensity": null, "raman_active": false, "kinetic_energy": "C 83%, H 17%", "motion": "bends C₂₄H₂₀B groups"}, {"frequency_cm-1": 65, "symmetry": "E (⊥ c)", "relative_intensity": 14, "raman_active": true, "kinetic_energy": "Na 83%"}, {"frequency_cm-1": 71, "symmetry": "E (⊥ c)", "relative_intensity": 6, "raman_active": true, "kinetic_energy": "C 85%", "motion": "turns C₂₄H₂₀B groups"}, {"frequency_cm-1": 79, "symmetry": "B2 (∥ c)", "relative_intensity": 0, "raman_active": true, "kinetic_energy": "C 84%", "motion": "bends C₂₄H₂₀B groups"}, {"frequency_cm-1": 80, "symmetry": "B1", "relative_intensity": null, "raman_active": true, "kinetic_energy": "C 87%", "motion": "bends C₂₄H₂₀B groups"}, {"frequency_cm-1": 90, "symmetry": "E (⊥ c)", "relative_intensity": 2, "raman_active": true, "kinetic_energy": "C 77%", "motion": "bends C₂₄H₂₀B groups"}, {"frequency_cm-1": 95, "symmetry": "A2", "relative_intensity": null, "raman_active": false, "kinetic_energy": "C 86%", "motion": "turns C₂₄H₂₀B groups"}, {"frequency_cm-1": 123, "symmetry": "A1", "relative_intensity": null, "raman_active": true, "kinetic_energy": "C 89%", "motion": "bends C₂₄H₂₀B groups"}, {"frequency_cm-1": 144, "symmetry": "B2 (∥ c)", "relative_intensity": 16, "raman_active": true, "kinetic_energy": "Na 90%"}, {"frequency_cm-1": 164, "symmetry": "E (⊥ c)", "relative_intensity": 0, "raman_active": true, "kinetic_energy": "C 85%", "motion": "bends C₂₄H₂₀B groups"}, {"frequency_cm-1": 173, "symmetry": "B1", "relative_intensity": null, "raman_active": true, "kinetic_energy": "C 81%, H 19%", "motion": "bends C₂₄H₂₀B groups"}, {"frequency_cm-1": 217, "symmetry": "A2", "relative_intensity": null, "raman_active": false, "kinetic_energy": "C 85%, H 15%", "motion": "bends C₂₄H₂₀B groups"}, {"frequency_cm-1": 219, "symmetry": "E (⊥ c)", "relative_intensity": 6, "raman_active": true, "kinetic_energy": "C 85%", "motion": "bends C₂₄H₂₀B groups"}, {"frequency_cm-1": 246, "symmetry": "A1", "relative_intensity": null, "raman_active": true, "kinetic_energy": "C 92%", "motion": "bends C₂₄H₂₀B groups"}, {"frequency_cm-1": 249, "symmetry": "B2 (∥ c)", "relative_intensity": 8, "raman_active": true, "kinetic_energy": "C 83%, H 15%", "motion": "bends C₂₄H₂₀B groups"}, {"frequency_cm-1": 271, "symmetry": "E (⊥ c)", "relative_intensity": 2, "raman_active": true, "kinetic_energy": "C 88%", "motion": "bends C₂₄H₂₀B groups"}, {"frequency_cm-1": 275, "symmetry": "A1", "relative_intensity": null, "raman_active": true, "kinetic_energy": "C 85%", "motion": "bends C₂₄H₂₀B groups"}, {"frequency_cm-1": 311, "symmetry": "B1", "relative_intensity": null, "raman_active": true, "kinetic_energy": "C 86%", "motion": "bends C₂₄H₂₀B groups"}, {"frequency_cm-1": 392, "symmetry": "A2", "relative_intensity": null, "raman_active": false, "kinetic_energy": "C 70%, H 30%", "motion": "bends C₂₄H₂₀B groups"}, {"frequency_cm-1": 417, "symmetry": "E (⊥ c)", "relative_intensity": 0, "raman_active": true, "kinetic_energy": "C 72%, H 28%", "motion": "bends C₂₄H₂₀B groups"}, {"frequency_cm-1": 432, "symmetry": "B1", "relative_intensity": null, "raman_active": true, "kinetic_energy": "C 73%, H 27%", "motion": "bends C₂₄H₂₀B groups"}, {"frequency_cm-1": 478, "symmetry": "E (⊥ c)", "relative_intensity": 13, "raman_active": true, "kinetic_energy": "C 77%, H 20%", "motion": "bends C₂₄H₂₀B groups"}, {"frequency_cm-1": 493, "symmetry": "B2 (∥ c)", "relative_intensity": 13, "raman_active": true, "kinetic_energy": "C 74%, H 18%", "motion": "bends C₂₄H₂₀B groups"}, {"frequency_cm-1": 558, "symmetry": "A1", "relative_intensity": null, "raman_active": true, "kinetic_energy": "C 79%, H 21%", "motion": "bends C₂₄H₂₀B groups"}, {"frequency_cm-1": 615, "symmetry": "B2 (∥ c)", "relative_intensity": 28, "raman_active": true, "kinetic_energy": "C 74%", "motion": "bends C₂₄H₂₀B groups"}, {"frequency_cm-1": 626, "symmetry": "E (⊥ c)", "relative_intensity": 2, "raman_active": true, "kinetic_energy": "C 83%", "motion": "bends C₂₄H₂₀B groups"}, {"frequency_cm-1": 629, "symmetry": "A2", "relative_intensity": null, "raman_active": false, "kinetic_energy": "C 92%", "motion": "bends C₂₄H₂₀B groups"}, {"frequency_cm-1": 636, "symmetry": "B1", "relative_intensity": null, "raman_active": true, "kinetic_energy": "C 92%", "motion": "bends C₂₄H₂₀B groups"}, {"frequency_cm-1": 637, "symmetry": "E (⊥ c)", "relative_intensity": 7, "raman_active": true, "kinetic_energy": "C 89%", "motion": "bends C₂₄H₂₀B groups"}, {"frequency_cm-1": 683, "symmetry": "A1", "relative_intensity": null, "raman_active": true, "kinetic_energy": "C 91%"}, {"frequency_cm-1": 729, "symmetry": "E (⊥ c)", "relative_intensity": 36, "raman_active": true, "kinetic_energy": "H 53%, C 47%", "motion": "bends C₂₄H₂₀B groups"}, {"frequency_cm-1": 731, "symmetry": "B2 (∥ c)", "relative_intensity": 100, "raman_active": true, "kinetic_energy": "H 68%, C 31%", "motion": "bends C₂₄H₂₀B groups"}, {"frequency_cm-1": 746, "symmetry": "A1", "relative_intensity": null, "raman_active": true, "kinetic_energy": "H 56%, C 44%", "motion": "bends C₂₄H₂₀B groups"}, {"frequency_cm-1": 759, "symmetry": "E (⊥ c)", "relative_intensity": 65, "raman_active": true, "kinetic_energy": "C 50%, H 46%", "motion": "bends C₂₄H₂₀B groups"}, {"frequency_cm-1": 762, "symmetry": "B2 (∥ c)", "relative_intensity": 23, "raman_active": true, "kinetic_energy": "C 71%, H 23%", "motion": "bends C₂₄H₂₀B groups"}, {"frequency_cm-1": 803, "symmetry": "A1", "relative_intensity": null, "raman_active": true, "kinetic_energy": "C 56%, H 44%", "motion": "bends C₂₄H₂₀B groups"}, {"frequency_cm-1": 865, "symmetry": "E (⊥ c)", "relative_intensity": 4, "raman_active": true, "kinetic_energy": "B 53%, C 35%"}, {"frequency_cm-1": 874, "symmetry": "A2", "relative_intensity": null, "raman_active": false, "kinetic_energy": "H 79%, C 21%", "motion": "bends C₂₄H₂₀B groups"}, {"frequency_cm-1": 876, "symmetry": "B2 (∥ c)", "relative_intensity": 14, "raman_active": true, "kinetic_energy": "C 38%, B 38%, H 24%"}, {"frequency_cm-1": 888, "symmetry": "E (⊥ c)", "relative_intensity": 0, "raman_active": true, "kinetic_energy": "H 80%, C 20%", "motion": "bends C₂₄H₂₀B groups"}, {"frequency_cm-1": 894, "symmetry": "B1", "relative_intensity": null, "raman_active": true, "kinetic_energy": "H 80%, C 20%", "motion": "bends C₂₄H₂₀B groups"}, {"frequency_cm-1": 938, "symmetry": "E (⊥ c)", "relative_intensity": 1, "raman_active": true, "kinetic_energy": "H 69%, C 28%", "motion": "bends C₂₄H₂₀B groups"}, {"frequency_cm-1": 947, "symmetry": "B2 (∥ c)", "relative_intensity": 0, "raman_active": true, "kinetic_energy": "H 59%, C 35%", "motion": "bends C₂₄H₂₀B groups"}, {"frequency_cm-1": 949, "symmetry": "A1", "relative_intensity": null, "raman_active": true, "kinetic_energy": "H 71%, C 29%", "motion": "bends C₂₄H₂₀B groups"}, {"frequency_cm-1": 988, "symmetry": "A2", "relative_intensity": null, "raman_active": false, "kinetic_energy": "H 70%, C 30%", "motion": "bends C₂₄H₂₀B groups"}, {"frequency_cm-1": 995, "symmetry": "E (⊥ c)", "relative_intensity": 0, "raman_active": true, "kinetic_energy": "H 71%, C 29%", "motion": "bends C₂₄H₂₀B groups"}, {"frequency_cm-1": 1005, "symmetry": "B1", "relative_intensity": null, "raman_active": true, "kinetic_energy": "H 73%, C 27%", "motion": "bends C₂₄H₂₀B groups"}, {"frequency_cm-1": 1009, "symmetry": "B2 (∥ c)", "relative_intensity": 1, "raman_active": true, "kinetic_energy": "H 76%, C 24%", "motion": "bends C₂₄H₂₀B groups"}, {"frequency_cm-1": 1013, "symmetry": "B2 (∥ c)", "relative_intensity": 3, "raman_active": true, "kinetic_energy": "C 88%", "motion": "bends C₂₄H₂₀B groups"}, {"frequency_cm-1": 1015, "symmetry": "A1", "relative_intensity": null, "raman_active": true, "kinetic_energy": "C 77%, H 23%"}, {"frequency_cm-1": 1016, "symmetry": "E (⊥ c)", "relative_intensity": 0, "raman_active": true, "kinetic_energy": "C 85%", "motion": "bends C₂₄H₂₀B groups"}, {"frequency_cm-1": 1019, "symmetry": "E (⊥ c)", "relative_intensity": 4, "raman_active": true, "kinetic_energy": "H 73%, C 27%", "motion": "bends C₂₄H₂₀B groups"}, {"frequency_cm-1": 1021, "symmetry": "A1", "relative_intensity": null, "raman_active": true, "kinetic_energy": "H 63%, C 37%", "motion": "bends C₂₄H₂₀B groups"}, {"frequency_cm-1": 1049, "symmetry": "B2 (∥ c)", "relative_intensity": 2, "raman_active": true, "kinetic_energy": "C 60%, H 39%"}, {"frequency_cm-1": 1051, "symmetry": "E (⊥ c)", "relative_intensity": 9, "raman_active": true, "kinetic_energy": "C 62%, H 37%"}, {"frequency_cm-1": 1056, "symmetry": "A1", "relative_intensity": null, "raman_active": true, "kinetic_energy": "C 63%, H 37%"}, {"frequency_cm-1": 1080, "symmetry": "A2", "relative_intensity": null, "raman_active": false, "kinetic_energy": "H 55%, C 45%"}, {"frequency_cm-1": 1094, "symmetry": "E (⊥ c)", "relative_intensity": 1, "raman_active": true, "kinetic_energy": "H 55%, C 45%", "motion": "bends C₂₄H₂₀B groups"}, {"frequency_cm-1": 1094, "symmetry": "B1", "relative_intensity": null, "raman_active": true, "kinetic_energy": "H 57%, C 43%", "motion": "bends C₂₄H₂₀B groups"}, {"frequency_cm-1": 1127, "symmetry": "A1", "relative_intensity": null, "raman_active": true, "kinetic_energy": "C 74%, H 26%"}, {"frequency_cm-1": 1139, "symmetry": "E (⊥ c)", "relative_intensity": 0, "raman_active": true, "kinetic_energy": "C 62%, H 21%, B 17%"}, {"frequency_cm-1": 1170, "symmetry": "B2 (∥ c)", "relative_intensity": 14, "raman_active": true, "kinetic_energy": "C 61%, B 22%, H 17%"}, {"frequency_cm-1": 1171, "symmetry": "B1", "relative_intensity": null, "raman_active": true, "kinetic_energy": "H 92%", "motion": "bends C₂₄H₂₀B groups"}, {"frequency_cm-1": 1171, "symmetry": "E (⊥ c)", "relative_intensity": 4, "raman_active": true, "kinetic_energy": "H 92%", "motion": "bends C₂₄H₂₀B groups"}, {"frequency_cm-1": 1174, "symmetry": "A2", "relative_intensity": null, "raman_active": false, "kinetic_energy": "H 93%", "motion": "bends C₂₄H₂₀B groups"}, {"frequency_cm-1": 1197, "symmetry": "E (⊥ c)", "relative_intensity": 12, "raman_active": true, "kinetic_energy": "H 86%", "motion": "bends C₂₄H₂₀B groups"}, {"frequency_cm-1": 1198, "symmetry": "A1", "relative_intensity": null, "raman_active": true, "kinetic_energy": "H 85%", "motion": "bends C₂₄H₂₀B groups"}, {"frequency_cm-1": 1200, "symmetry": "B2 (∥ c)", "relative_intensity": 10, "raman_active": true, "kinetic_energy": "H 86%", "motion": "bends C₂₄H₂₀B groups"}, {"frequency_cm-1": 1293, "symmetry": "A2", "relative_intensity": null, "raman_active": false, "kinetic_energy": "C 68%, H 32%", "motion": "stretches C–C antisymmetrically"}, {"frequency_cm-1": 1313, "symmetry": "E (⊥ c)", "relative_intensity": 9, "raman_active": true, "kinetic_energy": "C 67%, H 31%", "motion": "stretches C–C antisymmetrically"}, {"frequency_cm-1": 1314, "symmetry": "B1", "relative_intensity": null, "raman_active": true, "kinetic_energy": "C 68%, H 32%", "motion": "stretches C–C antisymmetrically"}, {"frequency_cm-1": 1349, "symmetry": "B1", "relative_intensity": null, "raman_active": true, "kinetic_energy": "C 55%, H 45%"}, {"frequency_cm-1": 1351, "symmetry": "A2", "relative_intensity": null, "raman_active": false, "kinetic_energy": "C 55%, H 45%"}, {"frequency_cm-1": 1356, "symmetry": "E (⊥ c)", "relative_intensity": 0, "raman_active": true, "kinetic_energy": "C 54%, H 46%"}, {"frequency_cm-1": 1449, "symmetry": "A2", "relative_intensity": null, "raman_active": false, "kinetic_energy": "C 55%, H 45%"}, {"frequency_cm-1": 1450, "symmetry": "E (⊥ c)", "relative_intensity": 15, "raman_active": true, "kinetic_energy": "C 57%, H 42%"}, {"frequency_cm-1": 1458, "symmetry": "B1", "relative_intensity": null, "raman_active": true, "kinetic_energy": "C 58%, H 42%", "motion": "stretches C–C"}, {"frequency_cm-1": 1500, "symmetry": "E (⊥ c)", "relative_intensity": 26, "raman_active": true, "kinetic_energy": "C 54%, H 45%"}, {"frequency_cm-1": 1505, "symmetry": "A1", "relative_intensity": null, "raman_active": true, "kinetic_energy": "C 55%, H 45%", "motion": "stretches C–C"}, {"frequency_cm-1": 1505, "symmetry": "B2 (∥ c)", "relative_intensity": 19, "raman_active": true, "kinetic_energy": "C 55%, H 45%"}, {"frequency_cm-1": 1586, "symmetry": "A2", "relative_intensity": null, "raman_active": false, "kinetic_energy": "C 86%", "motion": "stretches C–C"}, {"frequency_cm-1": 1591, "symmetry": "E (⊥ c)", "relative_intensity": 0, "raman_active": true, "kinetic_energy": "C 87%", "motion": "stretches C–C"}, {"frequency_cm-1": 1593, "symmetry": "B1", "relative_intensity": null, "raman_active": true, "kinetic_energy": "C 87%", "motion": "stretches C–C"}, {"frequency_cm-1": 1608, "symmetry": "E (⊥ c)", "relative_intensity": 2, "raman_active": true, "kinetic_energy": "C 89%", "motion": "stretches C–C"}, {"frequency_cm-1": 1611, "symmetry": "B2 (∥ c)", "relative_intensity": 4, "raman_active": true, "kinetic_energy": "C 89%", "motion": "stretches C–C"}, {"frequency_cm-1": 1613, "symmetry": "A1", "relative_intensity": null, "raman_active": true, "kinetic_energy": "C 89%", "motion": "stretches C–C"}, {"frequency_cm-1": 3136, "symmetry": "B2 (∥ c)", "relative_intensity": 28, "raman_active": true, "kinetic_energy": "H 92%", "motion": "stretches C–H"}, {"frequency_cm-1": 3136, "symmetry": "E (⊥ c)", "relative_intensity": 5, "raman_active": true, "kinetic_energy": "H 92%", "motion": "stretches C–H"}, {"frequency_cm-1": 3137, "symmetry": "A2", "relative_intensity": null, "raman_active": false, "kinetic_energy": "H 92%", "motion": "stretches C–H"}, {"frequency_cm-1": 3141, "symmetry": "A1", "relative_intensity": null, "raman_active": true, "kinetic_energy": "H 92%", "motion": "stretches C–H"}, {"frequency_cm-1": 3143, "symmetry": "B1", "relative_intensity": null, "raman_active": true, "kinetic_energy": "H 92%", "motion": "stretches C–H"}, {"frequency_cm-1": 3143, "symmetry": "E (⊥ c)", "relative_intensity": 18, "raman_active": true, "kinetic_energy": "H 92%", "motion": "stretches C–H"}, {"frequency_cm-1": 3151, "symmetry": "A2", "relative_intensity": null, "raman_active": false, "kinetic_energy": "H 92%", "motion": "stretches C–H"}, {"frequency_cm-1": 3153, "symmetry": "B2 (∥ c)", "relative_intensity": 6, "raman_active": true, "kinetic_energy": "H 92%", "motion": "stretches C–H"}, {"frequency_cm-1": 3153, "symmetry": "E (⊥ c)", "relative_intensity": 9, "raman_active": true, "kinetic_energy": "H 92%", "motion": "stretches C–H"}, {"frequency_cm-1": 3157, "symmetry": "B1", "relative_intensity": null, "raman_active": true, "kinetic_energy": "H 92%", "motion": "stretches C–H"}, {"frequency_cm-1": 3158, "symmetry": "E (⊥ c)", "relative_intensity": 51, "raman_active": true, "kinetic_energy": "H 92%", "motion": "stretches C–H"}, {"frequency_cm-1": 3158, "symmetry": "A1", "relative_intensity": null, "raman_active": true, "kinetic_energy": "H 92%", "motion": "stretches C–H"}, {"frequency_cm-1": 3194, "symmetry": "E (⊥ c)", "relative_intensity": 2, "raman_active": true, "kinetic_energy": "H 92%", "motion": "stretches C–H"}, {"frequency_cm-1": 3195, "symmetry": "A1", "relative_intensity": null, "raman_active": true, "kinetic_energy": "H 92%", "motion": "stretches C–H"}, {"frequency_cm-1": 3195, "symmetry": "B2 (∥ c)", "relative_intensity": 8, "raman_active": true, "kinetic_energy": "H 92%", "motion": "stretches C–H"}]}, "structure": {"cell": {"a": 11.332, "c": 7.126}, "sites": [["Na", "2a", 0, 0, 0], ["B", "2b", 0, 0, 0.5], ["C", "8i", 0.0804, 0.0804, 0.3584], ["C", "8i", 0.2149, 0.2149, 0.0976], ["C", "16j", 0.0402, 0.1891, 0.2876], ["C", "16j", 0.1063, 0.2557, 0.1613], ["H", "8i", 0.2337, 0.2337, 0.499], ["H", "16j", 0.0445, 0.2231, 0.6661], ["H", "16j", 0.0732, 0.3401, 0.1123]], "relaxed_in": "r²SCAN+rVV10", "starting_structure": "a measured one from the Crystallography Open Database"}, "ground_state": {"method": "r²SCAN+rVV10", "program": "dft", "energy_above_hull_meV_per_atom": 142, "magnetic_order": "none"}, "notes_on_the_results": {"notes": ["The Born charges, as means over directions and each element's atoms, are 0.95 for Na, 0.65 for B, −0.12 for C and 0.07 for H. A line's dipole needn't follow from the mean Born charges, since their principal values run from 0.42 to 1.12 for B and from −0.50 to 0.23 for C.", "The lowest vibration at Γ, at 30i cm⁻¹, is too near zero to tell whether the crystal would distort.", "The remaining notes are on the crystal's structure and ground state.", "Its volume ends 7% smaller than in the measured structure from which it began. The calculation leaves out thermal and zero-point expansion."]}, "run_times": {"this_property": ["r²SCAN+rVV10 finite-difference Γ-point phonons with their ground state (46 atoms, 24 k-points): 3.0 min on 16 vCPUs (AMD EPYC).", "r²SCAN DFPT permittivity and Born charges with their ground state (46 atoms, 24 k-points, further k-points of its own for the field's response): 15 s on 16 vCPUs (AMD EPYC).", "Together these used 52 vCPU-minutes."]}}